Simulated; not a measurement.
{"subject": "Diffusion of one Fe adatom on bare C54-TiSi₂(001)", "series": ["Adatoms on bare C54-TiSi₂(001), in which the adatom changes", "Fe adatoms on bare faces of compounds and semiconductors, in which the substrate changes"], "substrate": "The cell has Ti₃₂Si₆₄ and one adatom, in 12.55 × 12.62 Å at 98°, and is 22.0 Å high. The slab was cut from the bulk crystal, with 4 atomic layers. The lowest 2 are held at the bulk's places. Its lattice constants are r²SCAN+rVV10's. This four-layer slab takes a slight (2×1) distortion, which is calculated and not a measured one. This clean face is only metastable. The clean slab was relaxed in each semilocal method, also from one random shake, which found nothing lower by over 0.02 eV.", "method": {"r²SCAN+rVV10": "Plane-wave PAW in the DFT code, with a cutoff of 510 eV (the middle of a smooth one), 3 × 3 k-points centred on Γ, Gaussian smearing of 0.15 eV extrapolated to zero, and a dipole correction. Spin is collinear, with a free moment. Each site and saddle is converged to 0.03 eV/Å on DFT's own forces, and each saddle's DFT curvature along its path is negative or nearly zero, unless a doubt says otherwise. Forces had an SCF tolerance of 1e-6 eV an atom, which is looser than the default. Each energy had the default, and the program's search for lower electronic states.", "rev-vdW-DF2": "Converged in the same way in the same cell, with a cutoff of 420 eV. r²SCAN+rVV10's points didn't give its barriers, so it had a search of its own, from those paths.", "RPBE": "Converged in the same way in the same cell, with a cutoff of 420 eV. Its points began at r²SCAN+rVV10's, and it had no search of its own for other sites or paths.", "search": "The learned potential PET-OMat-S v1.0.0, corrected to this case's 264 r²SCAN+rVV10 points, proposed the structures. From 14 unlike places it found 21 sites and traced 60 paths between sites. Exchange with the surface's atoms isn't covered. Every energy here is DFT's, but which sites a saddle joins, and the stability of each point in other directions, rest on that corrected potential.", "left_out": "The energies have no zero-point or thermal part, and no spin–orbit coupling. The cell is neutral, and the surface has no defects but those named."}, "known_errors": ["Against 87 measured barriers on flat faces, mostly of metals, r²SCAN+rVV10's median error is 26% (0.08 eV), more often too high than too low, which misses our mark of 20%. Between cases that share an adatom or a substrate and differ by over 0.1 eV, it has the right order in 169 of 186 pairs, with a mean error of 47% of the mean difference. The measurements have errors too, and those of different laboratories sometimes differ severalfold. Only 9 of them aren't on metals (Ge(001), Si(001), TiO2(110), graphene), and there the median error is 31% (0.09 eV), or 26% in PBEsol.", "Against 26 measured adsorption energies of metal atoms, nearly all on metals, r²SCAN+rVV10's median error is 26% (0.53 eV; always guessing the measured median gives 15%), and it binds too strongly in 21. That misses our mark of 10%.", "A harder search from other starts, begun on another potential, was made for 19 random cases of this sort (4 slower ones, on the less symmetric faces above all, had not ended, and may do worse). It changed 1 of 18 barriers by over 0.03 eV (+0.12 eV), and 3 more had a value in only one of the searches. Rearranged structures are only met by chance, and it met one over 0.1 eV below the usual search's lowest in 4 of those cases. In one its lowest site was 0.1 eV (3%) lower.", "Thicker or wider slabs of this sort weren't tried with an adatom."], "meanings": "An adsorption energy is from the clean slab and the free atom, and is negative where the atom binds. A barrier for hopping is the highest saddle on the lowest route that was found from the adatom's lowest site to a copy of it, less that site's energy. A structure counts as rearranged, and not as a site, if an atom of the slab has left its place, or if the adatom lies over 2 Å below where it would touch the slab from above (by covalent radii).", "doubts": ["Some of these results are doubtful; see the notes after them."], "energies_eV": {"barrier for hopping, in the easiest direction": {"r²SCAN+rVV10": 1.461, "RPBE": 1.169}, "barrier for hopping, in any other direction": {"r²SCAN+rVV10": 1.58, "RPBE": 1.334}, "adsorption energy": {"r²SCAN+rVV10": -4.955, "rev-vdW-DF2": -4.023, "RPBE": -4.336}, "adsorption energy in the rearranged structure": {"r²SCAN+rVV10": -6.0}}, "not_found": ["rev-vdW-DF2 has no barrier for hopping in the easiest direction, as its search ended with no route whose site and highest saddle it had both matched to converged ones."], "agreement_between_methods": ["The barrier for hopping spans 0.292 eV among these 2 methods, or 22% of their mean size.", "The adsorption energy spans 0.932 eV among these 3 methods, or 21% of their mean size.", "They agree on the sign of each energy that more than one of them gives."], "routes_in_r²SCAN+rVV10": {"barrier for hopping, in the easiest direction": "On the corrected potential the route has 7 moves, of 2.1, 0.1, 2.3, 2.3, 0.1, 2.3 and 2.1 Å, and advances by (1.8, 9.4) Å. A move of under 0.3 Å is the surface's own rearrangement, such as a dimer's flip.", "barrier for hopping, in any other direction": "On the corrected potential the route has 8 moves, of 2.1, 1.8, 0.3, 0.4, 0.4, 0.3, 1.9 and 2.1 Å, and advances by (-3.6, 3.1) Å."}, "sites_and_saddles_in_r²SCAN+rVV10": {"lowest site": {"nearest_neighbours_A": "1 Si at 2.25, 1 Si at 2.29, 1 Si at 2.41, 1 Si at 2.42, 1 Ti at 2.44", "height_over_the_clean_slab's_outermost_atom_A": -0.23, "most_displaced_atom_of_the_slab": "Si, by 1.35 Å, with its neighbours 1 Fe at 2.25, 1 Si at 2.40, 1 Si at 2.45, 1 Si at 2.51, 1 Ti at 2.51, 1 Ti at 2.52, 1 Si at 2.54, 1 Ti at 2.99 Å", "adatom's_Bader_charge_e": -0.21, "adatom's_Hirshfeld_moment_muB": 2.01, "cell's_moment_muB": 1.88, "change_in_the_work_function_eV": 0.32, "atoms_around_the_adatom_A": "Fe 0.00 0.00 0.00; Si 2.24 -0.22 0.08; Si -1.16 -1.93 0.40; Si -1.39 -0.71 -1.83; Si -0.54 2.35 0.17; Ti 0.54 1.28 -2.01; Si 1.23 -1.31 -1.94; Ti -2.86 0.95 0.07; Ti 1.72 -2.68 0.19; Ti 2.35 2.29 0.08; Si -2.17 1.80 -2.09; Si 3.15 0.86 -2.03; Ti -0.41 -3.43 -1.89; Si -3.61 -1.80 0.14; Si -0.42 0.24 -4.11"}, "saddle of the hop in the easiest direction": {"energy_over_the_lowest_site_eV": 1.461, "nearest_neighbours_A": "1 Si at 2.24, 1 Si at 2.34, 1 Ti at 2.41", "height_over_the_clean_slab's_outermost_atom_A": 1.49, "most_displaced_atom_of_the_slab": "Si, by 0.40 Å", "adatom's_Bader_charge_e": -0.26, "adatom's_Hirshfeld_moment_muB": 2.66, "cell's_moment_muB": 0.95, "change_in_the_work_function_eV": -0.05, "adatom's_rough_share_of_the_motion_along_the_path": 0.51, "atoms_around_the_adatom_A": "Fe 0.00 0.00 0.00; Si 1.55 0.41 -1.55; Si -0.81 -1.65 -1.46; Ti -1.64 0.85 -1.55; Si 0.23 2.72 -1.40; Ti 1.96 -2.24 -1.57; Si -1.03 -0.46 -3.66; Si -3.29 -1.53 -1.59; Ti 0.76 1.62 -3.68; Si 1.56 -0.94 -3.69"}, "saddle of the hop in another direction": {"energy_over_the_lowest_site_eV": 1.58, "nearest_neighbours_A": "1 Si at 2.24, 1 Ti at 2.37", "height_over_the_clean_slab's_outermost_atom_A": 1.3, "most_displaced_atom_of_the_slab": "Si, by 0.69 Å", "adatom's_Bader_charge_e": -0.18, "adatom's_Hirshfeld_moment_muB": 2.75, "cell's_moment_muB": 1.47, "change_in_the_work_function_eV": 0.0, "adatom's_rough_share_of_the_motion_along_the_path": 0.36, "atoms_around_the_adatom_A": "Fe 0.00 0.00 0.00; Si -1.24 -1.10 -1.51; Ti 1.26 1.45 -1.38; Si -1.39 1.75 -1.07; Si 1.84 -1.21 -1.23; Ti 0.03 -3.32 -1.39; Ti -1.27 0.59 -3.44; Si 1.49 0.03 -3.47; Ti -3.63 -0.12 -1.39; Si 0.14 3.82 -1.38; Si -0.36 -2.02 -3.53; Si 3.83 0.63 -1.39"}, "other site 1": {"energy_over_the_lowest_site_eV": 1.336, "nearest_neighbours_A": "2 Si at 2.23, 2 Ti at 2.74", "height_over_the_clean_slab's_outermost_atom_A": 1.4, "most_displaced_atom_of_the_slab": "Si, by 0.41 Å", "adatom's_Bader_charge_e": -0.46, "adatom's_Hirshfeld_moment_muB": -2.83, "cell's_moment_muB": 0.82, "change_in_the_work_function_eV": 0.04, "atoms_around_the_adatom_A": "Fe 0.00 0.00 0.00; Si -0.60 1.57 -1.46; Si 0.60 -1.57 -1.46; Ti -2.19 -0.76 -1.46; Ti 2.20 0.76 -1.46; Ti 0.00 0.00 -3.49; Si -1.29 -3.43 -1.41; Si 1.29 3.43 -1.41; Si -3.20 1.94 -1.39; Si 3.20 -1.94 -1.39"}, "other site 2": {"energy_over_the_lowest_site_eV": 1.392, "nearest_neighbours_A": "2 Si at 2.24, 1 Ti at 2.75, 1 Ti at 2.81", "height_over_the_clean_slab's_outermost_atom_A": 1.57, "most_displaced_atom_of_the_slab": "Si, by 0.45 Å", "adatom's_Bader_charge_e": -0.37, "adatom's_Hirshfeld_moment_muB": -2.69, "cell's_moment_muB": 1.22, "change_in_the_work_function_eV": -0.1, "atoms_around_the_adatom_A": "Fe 0.00 0.00 0.00; Si 1.05 1.16 -1.61; Si -1.11 -1.17 -1.55; Ti 1.69 -1.46 -1.61; Ti -1.70 1.55 -1.61; Si -0.08 -3.59 -1.60; Si 1.24 -0.17 -3.75; Si -3.63 -0.37 -1.57; Si -1.33 0.28 -3.75; Si 3.54 0.79 -1.66; Si -0.06 3.85 -1.63"}, "other site 3": {"energy_over_the_lowest_site_eV": 1.494, "nearest_neighbours_A": "1 Si at 2.25, 1 Ti at 2.35", "height_over_the_clean_slab's_outermost_atom_A": 1.55, "most_displaced_atom_of_the_slab": "Si, by 1.11 Å, with its neighbours 1 Si at 2.37, 1 Si at 2.41, 1 Si at 2.46, 1 Ti at 2.49, 1 Ti at 2.56, 1 Si at 2.72, 1 Ti at 2.79 Å", "adatom's_Bader_charge_e": -0.04, "adatom's_Hirshfeld_moment_muB": 2.74, "cell's_moment_muB": 2.86, "change_in_the_work_function_eV": 0.03, "atoms_around_the_adatom_A": "Fe 0.00 0.00 0.00; Si -0.88 1.56 -1.36; Ti 0.27 -1.61 -1.69; Si 2.26 -0.17 -0.80; Si -2.20 -0.70 -1.46; Ti 1.15 3.14 -1.65; Si -0.11 -0.17 -3.73; Si 3.20 1.75 -1.90; Ti -3.42 1.66 -1.67; Si 3.13 -2.24 -1.62"}, "rearranged structure": {"energy_over_the_lowest_site_eV": -1.044, "place": "beneath the surface", "nearest_neighbours_A": "1 Si at 2.18, 1 Si at 2.22, 1 Si at 2.26, 1 Si at 2.31, 1 Si at 2.39, 1 Ti at 2.45, 1 Ti at 2.50, 1 Ti at 2.78", "height_over_the_clean_slab's_outermost_atom_A": -0.48, "most_displaced_atom_of_the_slab": "Si, by 1.45 Å, with its neighbours 1 Fe at 2.31, 1 Si at 2.31, 1 Si at 2.38, 1 Ti at 2.65, 1 Ti at 2.69, 1 Ti at 2.95 Å", "adatom's_Bader_charge_e": -0.95, "adatom's_Hirshfeld_moment_muB": 0.0, "change_in_the_work_function_eV": 0.17, "atoms_around_the_adatom_A": "Fe 0.00 0.00 0.00; Si -1.18 -1.61 0.88; Si 1.25 -0.41 -1.79; Si -1.46 0.23 -1.71; Si 0.50 1.81 1.34; Si 2.28 0.69 0.24; Ti 1.61 -1.80 0.44; Ti -1.98 1.46 0.48; Ti 0.38 2.25 -1.58; Ti -0.57 -2.38 -1.67; Si -3.66 -0.67 0.48; Si -0.21 -3.79 0.47; Si -0.22 3.81 0.42; Si 3.10 1.83 -1.71; Si -2.35 2.80 -1.70; Si 2.15 -2.96 -1.70; Si 0.35 -1.35 -3.86; Si -0.60 1.26 -3.86; Si -3.29 -1.83 -1.69; Ti 2.62 3.23 0.49"}}, "in_the_other_searches": {"rev-vdW-DF2": {"lowest site": {"nearest_neighbours_A": "1 Si at 2.22, 1 Ti at 2.24", "size_of_the_adatom's_moment_muB": 1.17}}}, "clean_surface": {"work_function_eV": {"r²SCAN+rVV10": 3.84, "rev-vdW-DF2": 4.03, "RPBE": 3.66}, "top_layer's_d_band_centre_from_the_Fermi_level_eV": {"r²SCAN+rVV10": {"Ti": 1.0}}}, "free_atom": {"moment_muB": {"r²SCAN+rVV10": 4.0, "rev-vdW-DF2": 4.0, "RPBE": 4.0}}, "notes_on_the_results": {"doubts": ["r²SCAN+rVV10 converged on a lower minimum than the one given, which the search's last paths don't include, so it may have missed a lower site.", "The search met a structure in which the atom has gone beneath the surface, or displaced or reacted with its atoms, and which is 1.04 eV lower in r²SCAN+rVV10 and 2.37 eV lower in rev-vdW-DF2. So any barriers are those of a metastable adatom, and the barrier to that structure, which wasn't calculated, may be lower.", "In r²SCAN+rVV10 a path between sites that is lower than the hop leads down into a rearranged structure, on the corrected potential. It wasn't counted as a hop, so the atom may well sink or react before it hops, and no rates are given.", "At the other site 2 an atom far from the adatom has moved by 0.4 Å, so its energy probably depends on the cell's size.", "The methods give the adatom unlike spins at its lowest site, with 2.0 μB in r²SCAN+rVV10, 1.2 μB in rev-vdW-DF2 and 0.7 μB in RPBE."]}, "run_times": ["r²SCAN+rVV10 relaxation of a clean slab (96 atoms): 609 s on 16 vCPUs (AMD EPYC).", "search for sites and paths on the learned potential PET-OMat-S v1.0.0 (97 atoms): 325 s on 8 vCPUs (Intel Xeon).", "r²SCAN+rVV10 single points that steer the search in the DFT code, 54 runs (97 atoms): 17 to 40 s each on one H100.", "search for sites and paths on the learned potential PET-OMat-S v1.0.0, corrected to the DFT points so far, 3 runs (97 atoms): 695 to 1,620 s each on 8 vCPUs (AMD EPYC, Intel Xeon).", "r²SCAN+rVV10 points that settle a minimum, and its search for lower states, in the DFT code, 10 runs (97 atoms): 54 to 124 s each on one H100.", "r²SCAN+rVV10 points that settle a saddle, and its search for lower states, in the DFT code, 25 runs (97 atoms): 66 to 162 s each on one H100.", "search for sites and paths on the learned potential PET-OMat-S v1.0.0, corrected to the DFT points so far, 12 runs (97 atoms): 527 to 3,896 s each on 16 vCPUs (AMD EPYC, Intel Xeon).", "r²SCAN+rVV10 single point of a clean slab, with the search for lower states, in the DFT code (96 atoms): 41 s on one H100.", "r²SCAN+rVV10 states of a free atom in the DFT code (1 atoms): 74 s on 8 vCPUs (AMD EPYC).", "r²SCAN+rVV10 single points for the adatom's vibrations in the DFT code, 2 runs (97 atoms): 45 to 62 s each on one H100.", "rev-vdW-DF2 relaxation of a clean slab, 2 runs (96 atoms): 63 to 347 s each on 16 vCPUs (AMD EPYC).", "rev-vdW-DF2 single point of a clean slab, with the search for lower states, in the DFT code (96 atoms): 359 s on 16 vCPUs (AMD EPYC).", "rev-vdW-DF2 states of a free atom in the DFT code (1 atoms): 234 s on 8 vCPUs (AMD EPYC).", "rev-vdW-DF2 points that settle a minimum, and its search for lower states, in the DFT code, 5 runs (97 atoms): 41 to 118 s each on one H100.", "rev-vdW-DF2 points that settle a saddle, and its search for lower states, in the DFT code, 12 runs (97 atoms): 48 to 112 s each on one H100.", "rev-vdW-DF2 single points that steer the search in the DFT code, 22 runs (97 atoms): 12 to 38 s each on one H100.", "RPBE relaxation of a clean slab, 2 runs (96 atoms): 68 to 355 s each on 16 vCPUs (AMD EPYC).", "RPBE single point of a clean slab, with the search for lower states, in the DFT code (96 atoms): 402 s on 16 vCPUs (AMD EPYC).", "RPBE states of a free atom in the DFT code (1 atoms): 76 s on 8 vCPUs (AMD EPYC).", "RPBE points that settle a minimum, and its search for lower states, in the DFT code, 2 runs (97 atoms): 51 to 55 s each on one H100.", "RPBE points that settle a saddle, and its search for lower states, in the DFT code, 7 runs (97 atoms): 42 to 91 s each on one H100."]}